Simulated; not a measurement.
{"formula": "NbC", "space_group": "Fm-3m", "property": "Bader charges", "method": {"name": "r²SCAN, with Bader's analysis of the density", "program": "our DFT code", "known_error": "In our tests on over 100 crystals, our DFT code's and VASP's mean charges of an element differed by 0.01 e in the median, and by about 0.3 e at most, in perchlorates, where our DFT code's match a calculation with all the electrons."}, "notes": ["A Bader charge is not an oxidation state: in a salt it's usually smaller, and in an alloy it also counts how the atoms share the space.", "Our own script averages the atoms' charges, and gives any maximum of the density on a bond between two like atoms of a non-metal or metalloid to those atoms.", "Electrons between the atoms, as in an electride, count as an atom's unless the density has a maximum there."], "values": {"mean_charges_e": {"Nb": 1.85, "C": -1.85}, "mean_basin_volumes_Å3": {"Nb": 10.8, "C": 11.7}}, "structure": {"cell": {"a": 4.482}, "sites": [["Nb", "4a", 0, 0, 0], ["C", "4b", 0.5, 0.5, 0.5]], "relaxed_in": "r²SCAN", "starting_structure": "a measured one from the Crystallography Open Database"}, "ground_state": {"method": "r²SCAN", "program": "our DFT code", "energy_above_hull_meV_per_atom": 5, "magnetic_order": "none"}, "run_times": {"this_property": ["Our DFT code, r²SCAN single point with Bader charges (2 atoms, 21×21×21 k-mesh): 5 s on 4 vCPUs (AMD EPYC)."]}}